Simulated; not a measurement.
{"formula": "La4SnSbTe2", "space_group": "P2/m", "property": "optical response and colour of a metal", "method": {"name": "r²SCAN+rVV10", "program": "dft", "known_error": "In our tests on 21 metals, its reflectance near 633 nm missed the measured one by 4 percentage points in the median, but by 19 to 28 in copper, TiN and AuAl₂, and in an earlier test by 38 in VN."}, "notes": ["The spectrum is that of independent particles, without local fields or spin–orbit coupling. The free electrons' damping isn't calculated, but taken as 0.1 eV. The transitions between bands are smeared by 0.1 eV, and their lifetimes, which would smooth peaks and dips, are left out.", "A reflectance is a flat surface's at normal incidence, and the colour is that of its mirror reflection in daylight. They and ε are means over polarisations. The film is free-standing and has that mean ε, and the sunlight is AM1.5G. The sphere is far smaller than the wavelength, and a value for a range is a mean over photon energy.", "r²SCAN+rVV10 misplaces the f levels of La, so the transitions from or to them are unreliable.", "The lowest plasmon is taken as the first energy at which ε₁ rises through zero with an ε₂ under 2, or under 5 if that zero is sharp. The strongest peak of energy loss can lie far higher."], "values": {"unscreened_plasma_energy_of_free_electrons_eV": 3.03, "polarisation_of_plasmon_and_onset": "none, as they are those of the mean ε", "lowest_plasmon_eV": 0.79, "interband_onset_eV": null, "width_of_clear_window_above_plasmon_eV": 0.0, "reflectance_percent": {"450 nm": 33, "550 nm": 36, "633 nm": 33, "650 nm": 32}, "permittivity_at_633_nm": {"ε1": 8.0, "ε2": 7.9}, "interband_ε2": {"0.5 eV": 1.5, "0.75 eV": 1.4, "1 eV": 4.2, "1.25 eV": 8.1, "1.5 eV": 8.3, "2 eV": 8.0, "3 eV": 8.5, "5 eV": 8.6}, "colour_CIELAB": {"L*": 66, "a*": -3, "b*": 2, "C*": 3}, "sunlight_absorbed_by_an_opaque_piece_percent": 65, "daylight_through_a_10_nm_film_percent": 41, "width_of_hyperbolic_range_eV": 0.0, "absorption_of_a_small_sphere_in_water_um2_per_um3": {"400 to 700 nm": 14, "700 to 1350 nm": 6.0}, "mean_interband_ε2_from_800_to_2500_nm": 4.8}, "structure": {"cell": {"a": 7.979, "b": 4.613, "c": 7.988, "beta": 109.5}, "sites": [["La", "2m", 0.2399, 0, 0.7489], ["La", "2n", 0.2399, 0.5, 0.2447], ["Sn", "1a", 0, 0, 0], ["Sb", "1f", 0, 0.5, 0.5], ["Te", "1e", 0.5, 0.5, 0], ["Te", "1g", 0.5, 0, 0.5]], "relaxed_in": "r²SCAN+rVV10", "starting_structure": "a calculated one from the Alexandria database"}, "ground_state": {"method": "r²SCAN+rVV10", "program": "dft", "energy_above_hull_meV_per_atom": 2, "magnetic_order": "none"}, "notes_on_the_results": {"notes": ["With the transitions between bands, the lowest plasmon lies at 0.79 eV, where the mean ε₁ rises through zero and ε₂, with the free electrons' part, is 3.4. With such a loss a zero counts only if its width is under a fifth of its energy, and this one's width is 0.15 eV, which depends on the assumed damping.", "Up to 8 eV, the mean ε₂ of the transitions between bands has local peaks of 9.7 at 2.3 eV and 9.6 at 4.8 eV. It is already over 1 at 0.3 eV, the lowest energy that is looked at, so no onset is given. It is over 1 at the plasmon, so no clear window, in which it would stay under 1, opens there.", "At 633 nm, depending on the polarisation, the reflectance runs from 32 to 34%, a contrast of 2 points.", "Between 0.5 and 5 eV, a small sphere of it in water absorbs with its most prominent peak at 0.73 eV, where its cross-section for each volume is 22 μm² per μm³ and ε is −3.6 + 3.0i for the polarisation that absorbs most. By 5 eV that cross-section has risen further, to 53. The sphere's plasmon needs ε₁ near −3.5 and a small ε₂.", "From 4.90 eV to 5.65 eV, ε₁ is negative for one polarisation and positive for another, and that is the widest of several such stretches. But to count as hyperbolic it has to be larger in size than ε₂ in both, and no such range is 0.05 eV wide. Within that stretch it comes nearest at 5.48 eV, where ε is −0.44 + 7.1i at 30° from a and 0.70 + 7.0i at 11° from c."]}, "run_times": {"this_property": ["r²SCAN+rVV10 single point with independent-particle optics (8 atoms, 240 k-points, 120-point k-mesh for the optics, 176 bands, k·p interpolation between the k-points): 55 s on 16 vCPUs (AMD EPYC)."]}}